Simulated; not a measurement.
{"formula": "Tl2HgIn2Cl6", "space_group": "P-1", "property": "Bader charges", "method": {"name": "r²SCAN+rVV10, with Bader's analysis of the density", "program": "our DFT code", "known_error": "In our tests on over 100 crystals, our DFT code's and VASP's mean charges of an element differed by 0.01 e in the median, and by about 0.3 e at most, in perchlorates, where our DFT code's match a calculation with all the electrons."}, "notes": ["A Bader charge is not an oxidation state: in a salt it's usually smaller, and in an alloy it also counts how the atoms share the space.", "Our own script averages the atoms' charges, and gives any maximum of the density on a bond between two like atoms of a non-metal or metalloid to those atoms.", "The values leave out spin–orbit coupling.", "The remaining notes are on the crystal's structure and ground state.", "Without spin–orbit coupling, the gap in r²SCAN+rVV10 of a halide of Tl or Pb is typically about 10% too narrow."], "caution": "The crystal's structure or ground state is in some doubt; see the notes after the results.", "values": {"mean_charges_e": {"Tl": 0.76, "Hg": 0.03, "In": 1.19, "Cl": -0.65}, "mean_basin_volumes_Å3": {"Tl": 29.4, "Hg": 33.8, "In": 19.5, "Cl": 28.3}}, "structure": {"cell": {"a": 5.318, "b": 9.551, "c": 7.025, "alpha": 117.12, "beta": 94.52, "gamma": 103.76}, "sites": [["Tl", "2i", 0.203, 0.411, 0.2127], ["Hg", "1a", 0, 0, 0], ["In", "2i", 0.1404, 0.891, 0.4926], ["Cl", "2i", 0.1985, 0.3962, 0.7554], ["Cl", "2i", 0.3395, 0.7515, 0.657], ["Cl", "2i", 0.4143, 0.8408, 0.2107]], "relaxed_in": "r²SCAN+rVV10", "starting_structure": "a calculated one from the Alexandria database"}, "ground_state": {"method": "r²SCAN+rVV10", "program": "our DFT code", "energy_above_hull_meV_per_atom": 42, "magnetic_order": "none"}, "notes_on_the_results": {"notes": ["The remaining notes are on the crystal's structure and ground state.", "The crystal's relaxation moved far from the starting structure."]}, "run_times": {"this_property": ["Our DFT code, r²SCAN+rVV10 single point with Bader charges (11 atoms, 144 k-points): 32 s on 16 vCPUs (Intel Xeon)."]}}